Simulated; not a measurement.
{"step": "Mo(CH2CHCH2)Cp(CO)2* + O* → Mo(cyclo[CCHCHCHCH])(CH2CHCH2)(CO)2* + OH*", "covered_by": "O*, 18 in the cell, or 10.8 a nm²", "abbreviations": {"Cp": "cyclopentadienyl, C5H5"}, "face": "Mo(321)", "about": "Part of a network of reactions for the thermal atomic layer deposition of Mo on itself. The slab was cut from the crystal at rev-vdW-DF2's lattice (a = 3.149 Å), and is 8.2 Å thick, with its lowest 45% of atoms held. It has narrow (110) terraces, between close-packed steps. In rev-vdW-DF2's tests of this slab with Cl, CO and an adatom, a finer k-mesh than the energies' moved an energy of adsorption by up to 0.02 eV (0.9%), a wider cell (where the site was the same) by 0.010 eV (0.5%), and more held layers by 0.007 eV (0.4%), where the percentages are of those energies' mean size.", "method": "Plane-wave PAW DFT in our DFT code. rev-vdW-DF2 made the structures and vibrations, from starts that learned potentials proposed, and r²SCAN+rVV10, optB88-vdW and RPBE are single points on those structures. optB88-vdW is close kin to rev-vdW-DF2, so their agreement shows little. RPBE has no dispersion, so it binds large fragments too weakly, to the slab and to each other. A star marks what is adsorbed. Energies are electronic, with no zero-point energy unless they say so. PET-MAD ran with D3 dispersion. The slab is Mo99, with its lowest 45 atoms held, in a cell of 1.67 nm² by 27.5 Å, with a dipole correction. Its k-mesh is 2×2 shifted for structures and 2×2 shifted for energies, which are extrapolated from a Gaussian smearing of 0.2 eV. Each energy had a search for lower electronic states. rev-vdW-DF2's also tested for a magnet, and the other methods have spin only where it found one. In a bond or a structure the slab's atoms are marked (s) and the layer's (l), and z is from the slab's highest atom under the layer alone. Atoms count as bonded within 1.22 times the sum of their covalent radii plus 0.1 Å, and hollows of different stacking aren't told apart. Wavenumbers are with the slab held still, so by the reduced mass the stretch of a bond to one of its atoms is too low, by up to about half where that atom is much the lighter. The layer is held still too, so the stretch of a heavy atom's bond to one of its light atoms can be several times too low. The layer's copies are spectators, and whatever the equation names is added to them. Every structure has that same count, which stay whole on the slab but are arranged anew, and its energy is taken against the layer alone, as its own search arranged it, which needn't be the lowest way. What is added can squeeze the spectators into the rest of a small cell, which can cost more than on a wide face at this coverage. Only a metal atom that is added, bare or in a complex, may bond to spectators, and not if one of its ligands is their like. Any other bond to one counts as another species, and so as another step. Whether such a layer would form, or last at a process's temperature, isn't tested here. Each reactant and product is at its lowest found, in a cell of its own with the whole layer. But Mo(CH2CHCH2)Cp(CO)2* was sought by landing the free molecule, so a lower form may lie behind a barrier. A path may pass through such a form, and the values still count from the given one.", "the_layer_alone_in_rev-vdW-DF2": {"copies_by_their_bonds": {"O to 3 Mo": 18}}, "search": "The learned potential PET-MAD began 18 scans and 40 guesses with the bonds half made, tried tops in 64 further arrangements of the spectators, and refined the lowest. A further search put DFT's top on the clean face among the spectators. Another search began from a low pose of Mo(CH2CHCH2)Cp(CO)2* that DFT had relaxed. DFT tried only the lowest few paths, and a lower one may exist. Moves between sites, of the spectators too, are taken to be faster than the step.", "known_errors": ["Against 15 barriers of small molecules on Ru, Rh, Ir and NiAl, derived from measurements (three are those of functionals that match molecular beams, one of them RPBE), the mean absolute error was 0.41 eV (46% of the mean size) in rev-vdW-DF2, 0.50 (55%) in r²SCAN+rVV10, 0.35 (39%) in optB88-vdW and 0.16 (18%) in RPBE. On average rev-vdW-DF2 put the 7 from the gas 0.56 eV (77%) too low, the 5 splittings on the surface 0.29 eV (31%) too low and the 3 recombinations 0.28 eV (22%) too high. In rev-vdW-DF2, 29 differences between them of over 0.2 eV (0.87 on average) were 58% off, and 86% had the right sign. So rev-vdW-DF2 missed our pass mark (0.2 eV and 25%, with differences under 50% off and 85% right in sign). RPBE met it. Trends between faces are barely tested. No measured case had a halogen, a precursor or a large ligand, or was on Mo or a silicide.", "In all 26 whole reactions that were checked against tabulated enthalpies (of metal halides, carbonyls and RuO₄), all four methods put the way from the gaseous precursor to the film too far uphill, by a mean 1.6 to 1.9 eV a molecule (47% to 57% of the mean size). Their spread doesn't show this error, and how it's shared among the steps is unknown.", "That check is of clean faces. Among spectators only two values were checked, water's binding among O on Ru and CO's barrier to burning among O on Rh (with 0.44 of a layer, against the measured 0.5), and the mean absolute error was 0.18 eV (20% of the mean size) in rev-vdW-DF2, 0.33 (37%) in r²SCAN+rVV10, 0.18 (21%) in optB88-vdW and 0.27 (30%) in RPBE. These are too few for a pass.", "A lower arrangement may exist. A fragment that is no step's reactant has seldom had such a start.", "Of 161 random states and tops on covered faces, a search twice as long from another seed found one lower by over 0.1 eV for 29 (18%), by 1.12 eV at most, and only a higher one for 25. It found one for 1 of the 2 that had none.", "In 14 random cases with no spin in the narrower cells, VASP's r²SCAN+rVV10 gave the saddles' heights over their two ends within 0.008 eV of this program's on average (1.0% of their mean size), and 0.04 eV at worst."], "outcome": "The top is a saddle that was converged on DFT's forces, with a negative curvature along its mode. DFT relaxations from its two sides gave the structures before and after it. Those could stop at 0.05 eV/Å, so either may be a shelf and no true minimum.", "top_above_the_reactants_eV": {"covered": {"rev-vdW-DF2": 1.88, "r²SCAN+rVV10": 1.86, "optB88-vdW": 2.01, "RPBE": 2.5, "range": "0.64 eV, 31% of their mean size (0.15 eV without RPBE)"}, "clean": {"rev-vdW-DF2": 1.21, "r²SCAN+rVV10": 1.28, "optB88-vdW": 1.1, "RPBE": 0.89}}, "rise_of_the_top_from_the_clean_face_eV": {"rev-vdW-DF2": 6.14, "r²SCAN+rVV10": 6.56, "optB88-vdW": 5.62, "RPBE": 5.09, "range": "1.47 eV, 25% of their mean size (0.94 eV without RPBE)", "signs": "agree"}, "rates": {"about": "By transition-state theory, at kT/h over the highest in free energy of the top and the two sides, with no tunnelling, diffusion or count of equivalent paths. Where two fragments meet, a constant is per site, and is to be multiplied by both coverages. The adsorbate's atoms vibrate harmonically on a rigid slab, with imaginary modes and those under 50 cm⁻¹ raised to that, which understates the entropy of what is loosely bound. They leave out the layer's own vibrations and the entropy of its arrangements. The products apart have no energy here, so no rise to them is counted.", "°C": [200, 300, 400], "forward": {"rev-vdW-DF2_zero_point_change_to_the_top_eV": -0.17, "rev-vdW-DF2_prefactor_over_the_top_at_300_°C_per_s": "1.6e+12", "log10_rate_constant_per_s": {"rev-vdW-DF2": [-6.1, -2.8, -0.5], "r²SCAN+rVV10": [-5.9, -2.7, -0.4], "optB88-vdW": [-7.4, -4.0, -1.5], "RPBE": [-12.6, -8.2, -5.2], "range": [6.7, 5.5, 4.8], "range_without_RPBE": [1.5, 1.3, 1.1]}}}, "in_rev-vdW-DF2": {"apart": {"Mo(CH2CHCH2)Cp(CO)2*": "O to 1 Mo", "O*": "O to 3 Mo"}, "along_the_path": {"before": {"eV_against_the_top_on_the_structures_mesh": -1.28, "parting_C14–H15_Å": 1.09, "forming_H15–O24_Å": 2.34, "bonded": "O to 1 Mo; O to 3 Mo"}, "top": {"eV_against_the_top_on_the_structures_mesh": 0.0, "parting_C14–H15_Å": 1.48, "forming_H15–O24_Å": 1.21, "bonded": "C to 1 Mo; O to 3 Mo"}, "after": {"eV_against_the_top_on_the_structures_mesh": -0.43, "parting_C14–H15_Å": 2.43, "forming_H15–O24_Å": 0.98, "bonded": "C to 1 Mo; O to 3 Mo"}}, "at_the_top": {"bonds_to_the_slab_Å": {"C14–Mo(s)": [2.5], "O24–Mo(s)": [2.08, 2.12, 2.19]}, "own_bonds_Å": {"Mo1–C2": 2.34, "Mo1–C5": 2.22, "C2–C5": 1.42, "Mo1–C7": 2.33, "C5–C7": 1.42, "Mo1–C10": 2.41, "Mo1–C12": 2.4, "C10–C12": 1.42, "Mo1–C14": 2.38, "C12–C14": 1.45, "Mo1–C16": 2.3, "C14–C16": 1.46, "Mo1–C18": 2.37, "C10–C18": 1.42, "C16–C18": 1.42, "Mo1–C20": 1.95, "C20–O21": 1.18, "Mo1–C22": 1.95, "C22–O23": 1.16, "H15–O24": 1.21}, "bader_charge_e": -0.91, "bader_charges_e": {"Mo1": 1.36, "C2": -0.13, "C5": -0.13, "C7": -0.15, "C10": -0.12, "C12": -0.12, "C14": -0.52, "C16": -0.14, "C18": -0.11, "C20": 0.74, "O21": -1.15, "C22": 0.8, "O23": -1.12, "O24": -1.12}, "work_function_eV": {"the_layer_alone": 5.27, "with_it": 5.01}, "wavenumbers_cm-1": "1291i 27 41 58 66 70 85 92 123 132 142 161 164 239 293 321 338 351 368 389 396 411 460 487 501 525 537 563 581 591 602 614 778 785 805 809 831 836 886 897 910 912 929 944 986 1009 1019 1037 1062 1105 1148 1179 1208 1237 1273 1344 1374 1396 1410 1452 1468 1827 1941 3040 3043 3074 3114 3120 3130 3131 3144 3168", "to_the_nearest_spectators_Å": ["H17–O(l) 2.14", "H4–O(l) 2.50", "C14–O(l) 2.79"], "structure_Å": "Mo1 0.00 0.00 3.71; C2 -2.08 0.66 2.87; H3 -2.89 0.10 3.34; H4 -2.14 0.72 1.78; C5 -1.43 1.69 3.58; H6 -0.98 2.53 3.03; C7 -1.23 1.52 4.97; H8 -0.64 2.25 5.52; H9 -2.00 1.02 5.56; C10 2.07 1.20 4.06; H11 2.19 1.94 4.85; C12 1.64 1.46 2.73; H13 1.40 2.44 2.34; C14 1.60 0.23 1.97; H15 0.83 0.82 0.86; C16 2.01 -0.80 2.93; H17 2.14 -1.86 2.72; C18 2.32 -0.20 4.17; H19 2.67 -0.72 5.06; C20 -1.05 -1.53 3.13; O21 -1.69 -2.46 2.78; C22 -0.31 -0.84 5.44; O23 -0.45 -1.35 6.48; O24 0.37 1.62 0.07; Mo(s) 2.92 -0.45 -0.05; Mo(s) 0.65 0.57 -1.75; Mo(s) -1.39 2.09 -0.93; Mo(s) 1.05 3.47 -0.87; O(l) 2.35 -2.28 0.64; O(l) -4.11 1.81 0.71; O(l) 3.45 1.45 0.27"}}, "notes": ["Mo(CH2CHCH2)Cp(CO)2* is bound differently on the clean face (Mo to 6 Mo; C to 3 Mo (×3); H to 1 Mo (×3); C to 1 Mo (×6); C to 2 Mo; O to 1 Mo (×2)), so the two faces' values are of unlike states.", "Some of the clean face's values are from a cell of another width.", "The two faces' tops are bound in unlike ways, so their difference includes a change of path."], "doubts": ["Some of these results are doubtful; see the notes after them."], "notes_on_the_results": {"doubts": ["In rev-vdW-DF2 1 of 5 starts of Mo(CH2CHCH2)Cp(CO)2* didn't stay as they were. The lowest of those became Mo(CH2CHCH2)(CO)2* + (Cp)*, 2.06 eV above the given state, which may be short-lived.", "On PET-MAD 8 of 56 starts of Mo(CH2CHCH2)Cp(CO)2* broke up, so it may split where it reaches the slab, as most of those starts put it in a ready hole in the layer. Its state is only the lowest that stayed whole.", "Mo(CH2CHCH2)Cp(CO)2* on the clean face has a ring that lies on the slab, and holds its Mo by only one carbon, so it's well on the way to splitting.", "In rev-vdW-DF2 1 of 5 starts of Mo(CH2CHCH2)Cp(CO)2* on the clean face didn't stay as they were. The lowest of those became MoCp(CO)2* + CH2CHCH2*, 0.60 eV above the given state, which may be short-lived."]}, "run_times": ["a search for a fragment's layers with the learned potential PET-MAD (139 atoms): 3,742 s on 16 vCPUs (AMD EPYC).", "anneals by molecular dynamics, and relaxations with a learned potential, and not DFT (117 atoms): 138 s on one shared H100.", "relaxations with a learned potential, and not DFT (117 atoms): 1 s on one shared H100.", "rev-vdW-DF2 relaxation of a slab in our DFT code, 4 runs (117 atoms): 170 to 453 s each on 16 vCPUs (AMD EPYC, Intel Xeon).", "rev-vdW-DF2 single point on a slab in our DFT code, with a search for lower electronic states, 4 runs (117 to 141 atoms): 123 to 1,183 s each on 16 vCPUs (AMD EPYC, Intel Xeon).", "a search for a fragment's poses with the learned potential PET-MAD (122 atoms): 4,320 s on 16 vCPUs (Intel Xeon).", "a search for a step's saddles with the learned potential PET-MAD, 4 runs (123 to 141 atoms): 481 to 3,671 s each on 16 vCPUs (AMD EPYC, Intel Xeon).", "a search for a fragment's poses among spectators with the learned potential PET-MAD (140 atoms): 3,050 s on 16 vCPUs (Intel Xeon).", "rev-vdW-DF2 search for a saddle and its ends in our DFT code, with the learned potential PET-MAD choosing the steps, 3 runs (141 atoms): 1,773 to 7,716 s each on 16 vCPUs (AMD EPYC, Intel Xeon).", "r²SCAN+rVV10 single point on a slab in our DFT code, with a search for lower electronic states, 2 runs (117 to 141 atoms): 620 to 743 s each on 16 vCPUs (Intel Xeon).", "optB88-vdW single point on a slab in our DFT code, with a search for lower electronic states, 2 runs (117 to 141 atoms): 109 to 259 s each on 16 vCPUs (Intel Xeon).", "RPBE single point on a slab in our DFT code, with a search for lower electronic states, 2 runs (117 to 141 atoms): 69 to 257 s each on 16 vCPUs (AMD EPYC, Intel Xeon).", "rev-vdW-DF2 force constants of an adsorbate by finite differences in our DFT code, 4 runs (141 atoms): 1,493 to 4,806 s each on 16 vCPUs (AMD EPYC, Intel Xeon)."]}